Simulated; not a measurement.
{"formula": "Mg10Si3O14F4", "space_group": "Pnnm", "property": "electronic permittivity and Born charges", "method": {"name": "HSE06 perturbation theory, with the ions held, on the structure from r²SCAN", "program": "dft", "known_error": "In our tests of HSE06 on 19 crystals without moments, the electronic permittivity was typically 2% from the measured one, and at worst 35% too low."}, "notes": ["The indices and the reflectance, at normal incidence, hold well below the gap and above the vibrations, and the polarisability is by Clausius and Mossotti's relation. A single permittivity is a mean over directions, and the single index and the reflectance follow from the mean electronic permittivity. The principal indices are listed lowest first, and the birefringence is their spread.", "Tensors have x along a and y in the plane of a and b, and a Born tensor is that of the atom at its site's listed position, with a row for each direction of the field. An element's sites are numbered in the structure's order.", "The structure's stability wasn't tested in HSE06.", "The remaining notes are on the crystal's structure and ground state.", "The measured crystal that matches it was made under high pressure, and may be only metastable at normal pressure.", "The gap in r²SCAN is typically 20 to 30% too narrow, by our tests."], "values": {"electronic_permittivity": 2.63, "refractive_index": 1.62, "principal_refractive_indices": [1.618, 1.623, 1.627], "birefringence": 0.009, "reflectance_below_the_gap": 0.056, "electronic_polarisability_Å3_per_formula_unit": 25.5, "electronic_permittivity_tensor": [[2.65, 0, 0], [0, 2.62, 0], [0, 0, 2.63]], "born_charges_e": [{"site": "Mg1", "mean": 2.04, "tensor": [[2.18, 0.02, 0], [-0.05, 1.77, 0], [0, 0, 2.16]]}, {"site": "Mg2", "mean": 1.99, "tensor": [[2.11, -0.02, 0], [-0.08, 1.71, 0], [0, 0, 2.15]]}, {"site": "Mg3", "mean": 2.06, "tensor": [[2.15, -0.01, 0], [-0.08, 2.2, 0], [0, 0, 1.82]]}, {"site": "Mg4", "mean": 2.07, "tensor": [[1.94, 0.04, 0.1], [0.05, 2.18, -0.03], [0.12, -0.03, 2.1]]}, {"site": "Si1", "mean": 3.43, "tensor": [[3.69, -0.19, 0], [-0.16, 3.28, 0], [0, 0, 3.32]]}, {"site": "Si2", "mean": 3.15, "tensor": [[2.96, -0.05, 0], [-0.08, 3.36, 0], [0, 0, 3.12]]}, {"site": "O1", "mean": -1.79, "tensor": [[-1.36, -0.05, 0], [0.01, -2.59, 0], [0, 0, -1.42]]}, {"site": "O2", "mean": -1.75, "tensor": [[-2.16, 0.43, 0], [0.42, -1.57, 0], [0, 0, -1.54]]}, {"site": "O3", "mean": -1.95, "tensor": [[-2.26, 0.27, 0], [0.22, -1.85, 0], [0, 0, -1.75]]}, {"site": "O4", "mean": -1.86, "tensor": [[-1.87, -0.04, -0.1], [-0.02, -1.78, -0.09], [-0.09, -0.09, -1.92]]}, {"site": "O5", "mean": -1.81, "tensor": [[-1.69, -0.11, -0.39], [-0.13, -1.58, -0.23], [-0.41, -0.21, -2.17]]}, {"site": "F", "mean": -1.13, "tensor": [[-1.12, -0.12, 0], [-0.12, -1.17, -0.19], [0.03, -0.17, -1.11]]}]}, "structure": {"cell": {"a": 5.031, "b": 13.944, "c": 8.629}, "sites": [["Mg", "4e", 0, 0, 0.3464], ["Mg", "4f", 0, 0.5, 0.3166], ["Mg", "4g", 0.3356, 0.1707, 0], ["Mg", "8h", 0.1519, 0.8244, 0.1797], ["Si", "2a", 0, 0, 0], ["Si", "4g", 0.0087, 0.3757, 0], ["O", "4g", 0.0074, 0.2563, 0], ["O", "4g", 0.2873, 0.5796, 0], ["O", "4g", 0.3076, 0.9192, 0], ["O", "8h", 0.1461, 0.0732, 0.1458], ["O", "8h", 0.1711, 0.4097, 0.1585], ["F", "8h", 0.0073, 0.2575, 0.3352]], "relaxed_in": "r²SCAN", "starting_structure": "a measured one from the Crystallography Open Database"}, "ground_state": {"method": "r²SCAN", "program": "dft", "energy_above_hull_meV_per_atom": 36, "magnetic_order": "none"}, "run_times": {"this_property": ["HSE06 single point (62 atoms, 6 k-points): 30 s on 16 vCPUs (Intel Xeon).", "HSE06 DFPT permittivity and Born charges with their ground state (62 atoms, 6 k-points, further k-points of its own for the field's response): 3.4 min on 32 vCPUs (Intel Xeon).", "Together these used 1.9 vCPU-hours."]}}